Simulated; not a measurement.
{"material": "amorphous SiO₂/largely crystalline HfO₂ with an oxide layer of 50% La and 50% U", "family": "dipole layers between amorphous silica and largely crystalline hafnia", "design": {"dopant": "U", "codopant": "La", "share": 50}, "added_cations_1e14_per_cm2": {"La": 3.63, "U": 3.63}, "method": "Learned potentials made this structure. NEP89 quenched the two films, and PET-MAD relaxed them, and then, with every mass set to 25 u, melted the middle of the stack at 5000 K, held it at 3200 K for 4.5 ps, cooled it to 1400 K in 9 ps and then to 100 K, and relaxed it. r²SCAN at 500 eV (PAW, Γ point, dipole correction) then relaxed it for up to 12 steps, towards 0.12 eV/Å. Atoms tagged 0 stayed where the potentials put them, and those tagged 2 moved as one body. The undoped stacks' and crystalline oxides' values were calculated beforehand in the DFT code, with the same PAW files. A threshold shift is the vacuum step of a blank, which is the same stack with a layer of HfO₂, less this stack's.", "check_against_measurements": "This method missed its check: for six elements, differences between mean shifts were 0.32 V off, where 0.25 was allowed and predicting no change gives 0.44. That supports a large change's direction, and not its size. The other quantities are unchecked. No measured shift was compared for U.", "limits": "There is no silicon channel, gate metal or fixed charge, and the layer was put at the interface by hand. The potentials have no explicit long-range electrostatics. PET-MAD's energies favour large dipoles more than r²SCAN's do, so it probably exaggerates differences between layers. The slab's free faces can set its gap. The melt's height is fixed by an assumed volume for each oxide, which the added thickness mostly repeats.", "note": "This is one small glass. Its step scatters from glass to glass by 0.6 to 1.2 V, depending on the layer, so only the mean of many is a prediction. A state's shares are as the DFT code divides it among the atoms, and another division would give other shares.", "zero_of_the_shifts": "The blank only adds HfO₂ to HfO₂, which should shift nothing, yet its vacuum step lies 0.26 ± 0.05 V from that of the stack with no layer, for an unknown cause. So the zero of these shifts is unsure by about that much, and those from the blank were mostly more negative than the measured ones.", "threshold_shift_of_all_cells_V": {"mean": -0.339, "standard_error": 0.064, "cells": 125, "mean_from_the_stack_with_no_layer": -0.081}, "r2SCAN": {"vacuum_step_hafnia_less_silica_eV": -0.833, "slab_gap_eV": 1.179, "highest_filled_state_shares": {"O": 0.93, "Si": 0.0, "Hf": 0.06, "U": 0.0, "La": 0.01}, "lowest_empty_state_shares": {"O": 0.09, "Si": 0.0, "Hf": 0.0, "U": 0.91, "La": 0.0}, "threshold_shift_V": -1.073, "largest_force_left_eV_per_angstrom": 0.788, "dopants": {"La": {"effective_coordination_number": 5.73, "oxygen_bond_angstrom": 2.433, "share_of_its_oxygens_on_Si": 0.24, "share_of_its_oxygens_on_Hf": 0.57}, "U": {"effective_coordination_number": 4.18, "oxygen_bond_angstrom": 1.987, "share_of_its_oxygens_on_Si": 0.39, "share_of_its_oxygens_on_Hf": 0.28}}, "Si_O_Si_bridges": 43, "oxygens_on_one_Si": 11, "O_O_bonds": 0}, "structure_from_the_learned_potentials": {"cell_angstrom": [10.5, 10.5, 30.0], "elements": "O O O O O Si O Si O O O O Si O Si O Si O Si O O O O Si O Si Si Si O Si O O O Si O Si Si O Si Si O O Si O O Si O Si O O O O O O O Si Si O O O O Si O O O O O O Si O O Si O Hf O O O O Hf Hf O O Hf O O Hf O O Hf O Hf O O O O O Hf O Hf O O O O O O O Hf O O O Hf Hf Hf O O Hf O Hf Hf O O O Hf Hf Hf O O O O O O Hf Hf Hf O O Hf O O O O O O Hf O U U O O La O U O La O O La O O U O O O O O La O O O O", "tags": "00010111010101100110000000010110111000000010110111001100010111111011110112222121121122112121222212112222122121122112121222111122211211121111121211111111111111111111111111", "positions_angstrom": [[1.98, 3.914, 7.907], [7.871, 2.614, 8.025], [5.545, 5.747, 6.529], [4.668, 7.865, 10.012], [4.013, 0.08, 5.949], [5.175, 3.554, 14.95], [2.306, 7.339, 11.155], [2.211, 5.753, 10.79], [9.98, 6.447, 5.147], [3.809, 2.784, 18.669], [4.756, 4.007, 8.296], [6.546, 10.221, 12.664], [0.583, 4.335, 8.636], [6.876, 9.307, 10.176], [3.555, 8.399, 11.055], [0.914, 9.46, 8.886], [7.845, 2.907, 6.41], [0.889, 0.89, 10.473], [1.942, 0.044, 9.522], [8.814, 4.104, 5.888], [8.344, 1.584, 5.574], [6.611, 7.559, 8.206], [1.002, 4.284, 5.493], [5.262, 9.753, 6.565], [1.362, 9.98, 6.372], [8.335, 0.04, 6.097], [10.143, 5.045, 5.987], [9.918, 0.849, 11.229], [5.351, 8.254, 5.941], [7.626, 6.632, 13.271], [8.599, 3.432, 14.323], [2.798, 0.661, 8.2], [5.953, 4.862, 10.473], [7.564, 9.354, 11.645], [3.468, 5.503, 9.83], [9.176, 7.733, 5.785], [5.084, 4.227, 6.727], [10.095, 8.07, 7.082], [2.203, 3.553, 6.319], [0.196, 9.522, 7.438], [6.27, 3.27, 6.159], [4.989, 9.603, 8.152], [5.016, 9.796, 13.318], [9.394, 0.018, 7.352], [8.794, 1.316, 10.118], [4.561, 4.331, 9.855], [2.123, 1.965, 6.014], [3.393, 3.552, 12.436], [9.063, 9.997, 11.709], [6.922, 2.894, 12.043], [6.756, 10.362, 6.436], [8.835, 9.25, 5.168], [4.535, 4.026, 13.511], [6.342, 6.658, 14.223], [10.26, 2.956, 8.809], [2.582, 0.539, 6.601], [6.294, 7.138, 6.658], [4.396, 8.559, 12.437], [7.734, 7.048, 5.978], [1.199, 7.492, 16.769], [8.392, 3.979, 10.204], [7.226, 4.292, 11.269], [8.844, 6.529, 14.38], [4.074, 3.343, 16.122], [2.985, 9.817, 10.515], [10.331, 5.324, 7.59], [4.021, 3.212, 10.943], [0.892, 5.179, 10.011], [8.776, 2.692, 9.319], [7.801, 5.362, 12.294], [3.7, 4.014, 5.91], [5.81, 8.606, 9.16], [8.49, 9.863, 17.711], [1.816, 7.381, 23.325], [5.313, 0.698, 24.853], [0.065, 1.012, 23.027], [5.312, 3.505, 24.791], [0.807, 4.56, 16.01], [8.816, 2.131, 23.32], [7.256, 6.495, 16.069], [0.925, 10.309, 12.936], [1.813, 0.698, 24.848], [5.384, 6.864, 19.053], [4.911, 5.022, 19.718], [5.317, 8.758, 24.799], [5.317, 7.382, 23.33], [6.46, 2.794, 18.795], [1.85, 4.726, 18.666], [3.566, 10.047, 24.425], [0.152, 1.988, 18.532], [0.067, 10.049, 24.423], [6.872, 5.646, 17.999], [3.565, 1.013, 23.033], [8.816, 5.946, 24.85], [5.311, 5.945, 24.853], [7.07, 8.79, 22.848], [10.447, 1.31, 20.257], [0.065, 6.265, 23.031], [4.974, 1.27, 19.404], [5.27, 7.637, 21.11], [1.814, 5.945, 24.846], [3.565, 6.265, 23.03], [1.812, 3.505, 24.786], [7.065, 6.266, 23.038], [5.71, 10.178, 20.507], [3.559, 3.535, 22.836], [0.063, 4.794, 24.415], [10.357, 7.313, 19.139], [0.065, 8.785, 22.845], [7.598, 5.166, 20.63], [5.185, 4.176, 17.746], [3.561, 4.795, 24.417], [5.314, 2.131, 23.324], [0.52, 9.834, 19.233], [5.22, 9.437, 14.884], [7.067, 10.048, 24.429], [3.966, 0.476, 13.187], [1.814, 2.13, 23.317], [7.329, 9.107, 20.83], [1.819, 8.756, 24.794], [8.814, 3.507, 24.789], [0.06, 3.536, 22.832], [0.521, 5.654, 17.62], [7.132, 3.32, 20.639], [0.065, 8.546, 20.738], [9.052, 7.056, 17.04], [7.063, 3.539, 22.838], [7.066, 1.016, 23.039], [8.817, 8.757, 24.802], [9.084, 10.096, 20.808], [6.198, 4.547, 15.795], [7.064, 4.796, 24.422], [8.482, 6.225, 19.28], [3.714, 9.039, 20.67], [8.836, 7.502, 21.211], [8.82, 0.699, 24.85], [10.152, 8.815, 17.647], [1.554, 2.117, 21.147], [5.703, 0.304, 17.602], [3.873, 8.197, 18.86], [10.416, 9.421, 15.62], [3.574, 8.789, 22.843], [8.788, 2.273, 21.073], [8.817, 7.384, 23.33], [8.208, 0.72, 15.086], [0.312, 7.845, 14.6], [2.041, 0.466, 14.26], [7.183, 7.91, 19.265], [0.849, 6.414, 13.62], [2.949, 4.046, 20.526], [2.399, 4.865, 12.146], [6.864, 9.842, 16.396], [1.945, 7.946, 21.166], [0.373, 3.831, 13.847], [3.31, 0.272, 19.837], [2.212, 8.6, 14.564], [1.827, 2.595, 17.168], [9.532, 4.775, 18.52], [9.773, 1.925, 12.44], [7.774, 1.85, 13.615], [7.81, 8.655, 15.334], [7.759, 7.896, 12.269], [6.003, 7.876, 16.946], [0.761, 1.862, 15.115], [4.292, 5.989, 17.396], [3.625, 7.987, 16.429], [2.899, 0.551, 15.93], [2.342, 2.552, 13.105], [5.972, 2.161, 14.659], [5.35, 2.353, 21.153]]}, "structure_after_r2SCAN": {"cell_angstrom": [10.5, 10.5, 30.0], "elements": "O O O O O Si O Si O O O O Si O Si O Si O Si O O O O Si O Si Si Si O Si O O O Si O Si Si O Si Si O O Si O O Si O Si O O O O O O O Si Si O O O O Si O O O O O O Si O O Si O Hf O O O O Hf Hf O O Hf O O Hf O O Hf O Hf O O O O O Hf O Hf O O O O O O O Hf O O O Hf Hf Hf O O Hf O Hf Hf O O O Hf Hf Hf O O O O O O Hf Hf Hf O O Hf O O O O O O Hf O U U O O La O U O La O O La O O U O O O O O La O O O O", "tags": "00010111010101100110000000010110111000000010110111001100010111111011110112222121121122112121222212112222122121122112121222111122211211121111121211111111111111111111111111", "positions_angstrom": [[1.98, 3.914, 7.907], [7.871, 2.614, 8.025], [5.545, 5.747, 6.529], [4.654, 7.862, 10.009], [4.013, 0.08, 5.949], [5.064, 3.492, 14.854], [2.186, 7.404, 10.983], [2.163, 5.812, 10.72], [9.98, 6.447, 5.147], [3.504, 2.816, 18.522], [4.756, 4.007, 8.296], [6.215, 10.166, 12.665], [0.583, 4.335, 8.636], [6.823, 9.342, 10.176], [3.47, 8.407, 10.966], [0.914, 9.46, 8.886], [7.845, 2.907, 6.41], [0.921, 0.978, 10.442], [1.914, 0.091, 9.508], [8.814, 4.104, 5.888], [8.344, 1.584, 5.574], [6.611, 7.559, 8.206], [1.002, 4.284, 5.493], [5.262, 9.753, 6.565], [1.362, 9.98, 6.372], [8.335, 0.04, 6.097], [10.143, 5.045, 5.987], [10.003, 0.845, 11.397], [5.351, 8.254, 5.941], [7.541, 6.632, 13.171], [8.396, 3.438, 14.243], [2.798, 0.661, 8.2], [5.902, 4.904, 10.469], [7.352, 9.415, 11.704], [3.426, 5.545, 9.772], [9.176, 7.733, 5.785], [5.084, 4.227, 6.727], [10.095, 8.07, 7.082], [2.203, 3.553, 6.319], [0.196, 9.522, 7.438], [6.27, 3.27, 6.159], [4.989, 9.603, 8.152], [4.714, 9.762, 13.272], [9.394, 0.018, 7.352], [8.933, 1.204, 10.097], [4.515, 4.369, 9.83], [2.123, 1.965, 6.014], [3.284, 3.641, 12.368], [8.647, 10.352, 12.052], [6.791, 2.921, 12.0], [6.756, 10.362, 6.436], [8.835, 9.25, 5.168], [4.441, 4.016, 13.434], [6.207, 6.605, 14.037], [10.26, 2.956, 8.809], [2.582, 0.539, 6.601], [6.294, 7.138, 6.658], [4.168, 8.487, 12.43], [7.734, 7.048, 5.978], [0.789, 7.5, 16.388], [8.346, 3.88, 10.186], [7.19, 4.288, 11.209], [8.726, 6.594, 14.323], [3.912, 3.28, 15.975], [2.988, 9.858, 10.47], [10.331, 5.324, 7.59], [3.909, 3.264, 10.893], [0.843, 5.18, 10.011], [8.803, 2.587, 9.322], [7.839, 5.379, 12.19], [3.7, 4.014, 5.91], [5.794, 8.603, 9.152], [8.156, 9.888, 17.57], [1.555, 7.389, 23.137], [5.052, 0.706, 24.665], [-0.196, 1.019, 22.839], [5.051, 3.513, 24.603], [0.554, 4.541, 15.796], [8.555, 2.139, 23.132], [6.936, 6.534, 15.971], [0.443, 10.406, 12.623], [1.552, 0.706, 24.66], [5.103, 6.921, 18.884], [4.549, 5.095, 19.512], [5.056, 8.766, 24.611], [5.056, 7.39, 23.142], [6.162, 2.826, 18.634], [1.556, 4.782, 18.415], [3.305, 10.055, 24.237], [-0.087, 2.028, 18.369], [-0.194, 10.057, 24.235], [6.554, 5.683, 17.862], [3.304, 1.02, 22.845], [8.555, 5.954, 24.662], [5.05, 5.952, 24.665], [6.808, 8.798, 22.66], [10.183, 1.315, 20.074], [-0.196, 6.272, 22.843], [4.68, 1.296, 19.264], [4.997, 7.669, 20.918], [1.553, 5.953, 24.658], [3.304, 6.273, 22.842], [1.551, 3.513, 24.598], [6.804, 6.274, 22.85], [5.454, 10.204, 20.318], [3.298, 3.543, 22.648], [-0.198, 4.802, 24.227], [10.131, 7.309, 18.917], [-0.196, 8.793, 22.657], [7.278, 5.174, 20.428], [4.917, 4.203, 17.609], [3.3, 4.803, 24.229], [5.053, 2.138, 23.136], [0.218, 9.823, 18.989], [4.851, 9.451, 14.843], [6.806, 10.056, 24.241], [3.657, 0.452, 13.072], [1.553, 2.138, 23.129], [7.065, 9.131, 20.657], [1.558, 8.764, 24.606], [8.553, 3.514, 24.601], [-0.201, 3.544, 22.644], [0.191, 5.657, 17.391], [6.875, 3.322, 20.478], [-0.197, 8.547, 20.532], [8.662, 7.091, 16.977], [6.802, 3.547, 22.65], [6.804, 1.024, 22.851], [8.556, 8.765, 24.614], [8.824, 10.098, 20.626], [6.03, 4.526, 15.691], [6.802, 4.804, 24.234], [8.21, 6.251, 19.122], [3.44, 9.061, 20.512], [8.595, 7.501, 21.008], [8.559, 0.707, 24.662], [9.818, 8.816, 17.436], [1.288, 2.128, 20.957], [5.387, 0.319, 17.461], [3.561, 8.224, 18.684], [10.082, 9.515, 15.418], [3.313, 8.796, 22.655], [8.537, 2.284, 20.88], [8.556, 7.392, 23.142], [8.065, 0.741, 14.966], [0.035, 8.061, 14.273], [1.773, 0.653, 14.019], [6.912, 7.922, 19.116], [0.608, 6.649, 13.28], [2.618, 4.086, 20.354], [2.369, 5.002, 12.12], [6.568, 9.918, 16.244], [1.679, 7.962, 20.971], [0.094, 4.049, 13.632], [3.022, 0.29, 19.696], [1.907, 8.826, 14.29], [1.59, 2.626, 16.999], [9.224, 4.789, 18.305], [9.708, 2.191, 12.344], [7.696, 1.82, 13.473], [7.493, 8.717, 15.179], [7.728, 7.934, 12.219], [5.714, 7.955, 16.828], [0.493, 1.885, 14.863], [4.041, 6.042, 17.128], [3.302, 8.032, 16.307], [2.535, 0.591, 15.776], [2.166, 2.677, 13.007], [5.862, 2.099, 14.542], [5.08, 2.368, 20.977]]}, "run_times": ["melt and quench of 2 cells with the learned potential PET-MAD, 64 runs (170 atoms): 2,102 to 7,234 s each on 4 vCPUs (AMD EPYC, Intel Xeon).", "r²SCAN relaxation, 128 runs (170 atoms): 391 to 4,549 s each on 16 vCPUs (AMD EPYC, Intel Xeon).", "HSE06 single point, 4 runs (170 atoms): 601 to 2,364 s each on 16 vCPUs (AMD EPYC, Intel Xeon)."]}